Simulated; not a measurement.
{"formula": "VSbSe3", "space_group": "Pnma", "property": "relaxed structure and formation energy", "method": {"name": "r²SCAN+rVV10", "program": "dft", "known_error": "On crystals of molecules or chains in our tests, it missed measured formation enthalpies by 0.07 eV per atom and volumes by 3% on average. Its competing phases and elements may have used any of our builds. Put on one zero, their energies agreed within 0.13 meV per atom in nine of ten, but about one magnetic run in fifty ended in another state."}, "notes": ["A learned potential took the relaxation's first steps, and DFT finished it. No distortion of lower symmetry was looked for, except any that an order of spins or orbitals brings, so the crystal may be unstable against one.", "The values with spin–orbit coupling rest on a further run, with no atom moved and the spins started along c. All the others leave it out.", "The hull is built from a list of measured and predicted phases of these elements, in the same method. Most of those were relaxed by a learned potential and then loosely by DFT, which in a few left the potential's cell as it was.", "In our tests the cohesive energies of 22 transition metals missed by 0.4 eV per atom on average, and a compound carries its elements' errors in proportion.", "A label such as Se1 counts that element's sites, in the structure's order.", "The formation energy is relative to bcc V, rhombohedral Sb and trigonal Se.", "Our list of phases has no other structure of this formula, so none was compared.", "Without a U, the gap in r²SCAN+rVV10 of a compound with moments on an open d shell can be several times too narrow.", "r²SCAN+rVV10 can choose the wrong magnetic order, or give one to a crystal that really has none."], "values": {"formation_energy_eV_per_atom": -0.659, "energy_above_hull_meV_per_atom": 0, "cohesive_energy_eV_per_atom": 3.83, "band_gap_eV": 0.59, "gap_is_direct": true, "least_direct_gap_eV": 0.59, "density_g_per_cm3": 5.72, "volume_Å3_per_atom": 23.77, "magnetic_order": "ferromagnetic", "kind_of_order_is_decided_in_this_method": true, "net_moment_μB_per_formula_unit": 2.0, "formation_energy_with_spin_orbit_eV_per_atom": -0.654, "band_gap_with_spin_orbit_eV": 0.57, "dimensions_of_bonding": 1, "is_polar": false, "nearest_neighbours_Å": {"V–Se": 2.42, "Sb–Se": 2.63}, "neighbours": {"V": "6 Se (1 at 2.42, 2 at 2.55 and 3 at 2.65 Å) and 2 V at 3.19 Å [VSe₆ octahedron, angles 83 to 100°]", "Sb": "6 Se (3 at 2.63 to 2.66 and 3 at 3.24 to 3.34 Å) [SbSe₃ trigonal pyramid; 2 more Se at 3.95 Å]", "Se1": "3 V (1 at 2.42 and 2 at 2.55 Å) and 1 Sb at 3.34 Å", "Se2": "3 Sb (1 at 2.63 and 2 at 3.24 Å) and 2 V at 2.65 Å", "Se3": "1 V at 2.65 Å and 2 Sb at 2.66 Å"}, "shortest_distances_of_other_pairs_Å": {"Sb–Sb": 3.81, "V–Sb": 3.89}, "lowest_mixture_of_other_formulas": [{"formula": "Sb2Se3", "space_group": "Pnma", "share_of_atoms": 0.5, "formation_energy_eV_per_atom": -0.289, "structure_is_from": "the Materials Project"}, {"formula": "V5Se8", "space_group": "C2/m", "share_of_atoms": 0.325, "formation_energy_eV_per_atom": -0.987, "structure_is_from": "the Materials Project"}, {"formula": "V3Se4", "space_group": "C2/m", "share_of_atoms": 0.175, "formation_energy_eV_per_atom": -1.055, "structure_is_from": "the Materials Project"}], "energy_above_that_mixture_meV_per_atom": -9}, "structure": {"cell": {"a": 8.82, "b": 3.808, "c": 14.152}, "sites": [["V", "4c", 0.1309, 0.25, 0.0388], ["Sb", "4c", 0.0265, 0.25, 0.6478], ["Se", "4c", 0.0163, 0.25, 0.8838], ["Se", "4c", 0.1773, 0.25, 0.4875], ["Se", "4c", 0.281, 0.25, 0.201]], "relaxed_in": "r²SCAN+rVV10", "before_relaxation": {"source": "a calculated one from the Alexandria database", "space_group": "Pnma", "cell": {"a": 8.758, "b": 3.681, "c": 14.867}, "sites": [["V", "4c", 0.1117, 0.25, 0.0384], ["Sb", "4c", 0.0266, 0.25, 0.6451], ["Se", "4c", 0.0251, 0.25, 0.8823], ["Se", "4c", 0.1839, 0.25, 0.4916], ["Se", "4c", 0.2677, 0.25, 0.1918]]}}, "notes_on_the_results": {"notes": ["Through its 6 Se, V shares edges with 4 V and 3 Sb, and corners with 5 Sb. Through its 6 Se, Sb shares edges with 3 V and 4 Sb, and corners with 5 V.", "The strongest bonds, judged by their lengths, form chains, and the shortest contact between those is Sb–Se at 3.24 Å.", "The band gap is direct, at Γ. Both edges of the gap belong to the majority spin."]}, "run_times": {"relaxation_and_ground_state": ["The learned potential PET-OMat, first guess at the structure, which DFT may not use (20 atoms): 11 s on 4 vCPUs (AMD EPYC).", "r²SCAN+rVV10 single point, 2 runs (20 atoms): 15 s (42 k-points, light settings) and 22 s (20 k-points, spin-polarised) on 4 vCPUs (AMD EPYC).", "r²SCAN+rVV10 single point, 15 runs (spin-polarised): from 9 s (20 atoms, 42 k-points, light settings) to 29 s (40 atoms, 20 k-points, light settings) on 16 vCPUs (AMD EPYC), summing to 4.7 min.", "r²SCAN+rVV10 relaxation, 4 runs (spin-polarised): from 22 s (20 atoms, 84 k-points, 2 steps) to 2.0 min (40 atoms, 48 k-points, 4 steps) on 16 vCPUs (AMD EPYC), summing to 3.4 min.", "r²SCAN+rVV10 single point with band energies, 3 runs (20 atoms, spin-polarised): from 19 s (36 k-points, bands at 15 k-points) to 52 s (96 k-points, bands at 84 k-points) on 16 vCPUs (AMD EPYC), summing to 93 s.", "r²SCAN+rVV10+SOC single point with band energies (20 atoms, 36 k-points, bands at 15 k-points): 61 s on 16 vCPUs (AMD EPYC).", "Together these used 2.9 vCPU-hours."]}}